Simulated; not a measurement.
{"formula": "SrSnV2O8", "space_group": "C2/c", "property": "Seebeck coefficient against doping and temperature", "of": {"carriers": "electrons"}, "method": {"name": "Boltzmann equation at a constant relaxation time, on r²SCAN's bands with spin–orbit coupling", "program": "The DFT code and BoltzTraP2 26.3.1", "known_error": "In our only tests with gaps over 1 eV in r²SCAN, on three oxides and TiCoSb, whose gaps reach 2.2 eV, it fell short of all 14 measured coefficients, typically by a third."}, "notes": ["BoltzTraP2 interpolated the bands from 284 k-points that symmetry leaves distinct, and misses further points near the edges by about 2 meV.", "Each mass is that of one parabolic band with as many electrons and the same conductivity or Seebeck coefficient.", "While one sign of carrier conducts, the coefficient depends on how the relaxation time changes with energy, and not on its length. The second set of values has scattering in proportion to the density of states, which in doped crystals missed measurements by more, nearly always falling short, and sometimes had the wrong sign.", "Doping only moves the Fermi level in the static crystal's bands, which is crude at 10²¹ per cm³. Phonon drag and polarons are left out, and whether the crystal can be so doped or so heated isn't calculated.", "The remaining notes are on the crystal's structure and ground state.", "In our tests on thirteen oxides of pentavalent V, the gap in r²SCAN was from 13% narrower than the measured one to 30% wider, and more often wider."], "caution": "Some of these results are doubtful; see the notes after them.", "values": {"net_doping_per_cm3": [1e+18, 1e+19, 1e+20, 1e+21], "seebeck_coefficient_microvolt_per_K": {"300 K": [-714, -516, -319, -132], "600 K": [-772, -573, -375, -176], "900 K": [-792, -594, -395, -192]}, "seebeck_coefficient_with_scattering_by_density_of_states_microvolt_per_K": {"300 K": [-682, -484, -289, -123], "600 K": [-770, -571, -374, -183], "900 K": [-796, -598, -399, -200]}, "seebeck_coefficient_by_axis_microvolt_per_K": {"best conducting": {"300 K": [-723, -525, -328, -145], "600 K": [-783, -584, -386, -186], "900 K": [-800, -602, -403, -200]}, "second": {"300 K": [-699, -501, -303, -106], "600 K": [-744, -546, -347, -145], "900 K": [-767, -568, -369, -167]}, "third": {"300 K": [-685, -486, -289, -101], "600 K": [-744, -545, -347, -150], "900 K": [-777, -578, -380, -182]}}, "conductivity_over_relaxation_time_1e18_per_ohm_m_s": {"300 K": [0.0089, 0.089, 0.88, 8.1], "600 K": [0.0076, 0.076, 0.76, 7.2], "900 K": [0.0066, 0.066, 0.66, 6.2]}, "conductivity_over_relaxation_time_by_axis_1e18_per_ohm_m_s": {"best conducting": {"300 K": [0.017, 0.17, 1.7, 17], "600 K": [0.016, 0.16, 1.6, 16], "900 K": [0.015, 0.15, 1.5, 14]}, "second": {"300 K": [0.008, 0.08, 0.79, 6.7], "600 K": [0.0057, 0.057, 0.56, 4.9], "900 K": [0.0044, 0.044, 0.43, 3.8]}, "third": {"300 K": [0.0013, 0.013, 0.13, 1.0], "600 K": [0.00091, 0.0091, 0.089, 0.77], "900 K": [0.00071, 0.0071, 0.07, 0.63]}}, "fermi_level_above_the_conduction_band_bottom_eV": {"300 K": [-0.16, -0.1, -0.03, 0.04], "600 K": [-0.36, -0.24, -0.12, 0.02], "900 K": [-0.58, -0.4, -0.22, -0.02]}, "conductivity_mass_in_electron_masses": {"300 K": [3.2, 3.2, 3.2, 3.5], "600 K": [3.7, 3.7, 3.7, 3.9], "900 K": [4.3, 4.3, 4.3, 4.5]}, "seebeck_mass_in_electron_masses": {"300 K": [5.5, 5.5, 5.5, 5.1], "600 K": [4.3, 4.3, 4.3, 3.9], "900 K": [3.4, 3.4, 3.3, 3.0]}, "highest_power_factor_over_relaxation_time_1e10_W_per_m_K2_s": {"300 K": 15, "600 K": 22, "900 K": 23}, "doping_at_that_power_factor_per_cm3": {"300 K": 7e+20, "600 K": 9e+20, "900 K": 1e+21}, "seebeck_coefficient_at_that_power_factor_microvolt_per_K": {"300 K": -164, "600 K": -186, "900 K": -192}, "gap_of_these_bands_eV": 3.68}, "structure": {"cell": {"a": 16.718, "b": 5.669, "c": 8.583, "beta": 118.91}, "sites": [["Sr", "4e", 0, 0.6724, 0.25], ["Sn", "4c", 0.25, 0.25, 0], ["V", "8f", 0.1404, 0.2327, 0.2611], ["O", "8f", 0.0396, 0.2804, 0.087], ["O", "8f", 0.1375, 0.0408, 0.8557], ["O", "8f", 0.1589, 0.4722, 0.4033], ["O", "8f", 0.2254, 0.2254, 0.2083]], "relaxed_in": "r²SCAN", "starting_structure": "a guess, made by putting other elements into another crystal's structure, and relaxing or resizing it with learned potentials"}, "ground_state": {"method": "r²SCAN", "program": "dft", "energy_above_hull_meV_per_atom": 0, "magnetic_order": "none"}, "notes_on_the_results": {"notes": ["The bands have a gap of 3.68 eV, against a gap of 3.68 eV without spin–orbit coupling.", "Within 0.3 eV of their bottom, the conduction bands have minima at a point near k = (1, 0.36, 0) (2 valleys). Here k is in the reciprocal axes of the conventional cell. Valleys with a barrier of under 15 meV between them count as one.", "The values without an axis are for grains of all orientations side by side. In so low a symmetry the axes are the conductivity's principal ones, which are found anew at each doping and temperature. It can conduct under 5% as well along the third as it does at best, so the coefficient there is of little use.", "The highest power factor is sought among the dopings of 10¹⁷ to 10²¹ per cm³ that give the coefficient the carriers' own sign, and leave the Fermi level within 0.5 eV of the gap. At 900 K it is still rising at one of those limits."]}, "run_times": {"this_property": ["r²SCAN+SOC single point with band energies, 4 runs (24 atoms, 24 k-points): from 45 s (bands at 36 k-points) to 1.9 min (bands at 107 k-points) on 16 vCPUs (Intel Xeon), summing to 5.7 min.", "BoltzTraP2, band interpolation and Boltzmann transport (24 atoms, 26 bands, 284 irreducible k-points): 11 s on 4 vCPUs (Intel Xeon).", "BoltzTraP2, band interpolation and search for valleys (24 atoms, 26 bands, 284 irreducible k-points): 3 s on 4 vCPUs (Intel Xeon).", "Together these used 92 vCPU-minutes."]}}